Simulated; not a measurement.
{"property": "how strain changes a point defect's energies", "host": "orthorhombic NiSi", "formula": "NiSi", "defect": "Sc on a site of Ni", "symbol": "Sc_Ni", "method": "Plane-wave PAW DFT in our DFT code, in a supercell of 96 sites with 4×4×4 k-points, Methfessel–Paxton smearing of 0.2 eV and the defect's own symmetry, at 0 K and without vibrations, dispersion or spin–orbit coupling. It started on that site and was rattled and relaxed, and no other site was searched. PBEsol relaxed the atoms to 0.005 eV/Å without strain, and to 0.01 at each strain of the series. r²SCAN and RPBE each moved the atoms again, without strain. Each method has its own lattice and elastic constants, and its cutoff's middle is 390 eV in PBEsol, 570 eV in r²SCAN and 390 eV in RPBE. Each relaxed cell was searched for lower electronic states of that symmetry. A strained one starts from the unstrained structure and magnetic order, so another form may come lower under strain. Dipoles come from the stress less the perfect supercell's, averaged over the defect's own symmetry.", "known_error": "On about 4×4×4 k-points the main method (PBEsol, or RPBE in Fe, Co and Ni) missed 63 measured volumes of solutes and vacancies in elemental metals by just over 25% of their mean size on average, with every clear sign right, which narrowly fails a mark that was set beforehand. It was worst in iron and for both vacancies that were checked, whose contractions came out about twice the measured ones. No compound was checked. The series' departures from straight lines depend on the k-mesh, and are unsure.", "definitions": "Strain and stress are positive in tension. The conventional cell's a lies along x and its b in the plane of x and y, and tensors are listed as xx, yy, zz, yz, xz and xy. The elastic dipole is minus the formation energy's slope in the strain, with the atoms' chemical potentials fixed. The relaxation volume is that energy's slope in the pressure, where 1 Å³ is 6.24 meV/GPa. It's the crystal's change of volume at a fixed number of sites. An atom's listed neighbours are only its nearest, and may leave out bonds that are over about a tenth longer. Under biaxial strain the crystal is a film on the named plane with a free face, and under uniaxial stress a bar along the named direction with free sides, both by linear elasticity.", "notes": ["In this host the slopes under biaxial strain or uniaxial stress depend on the k-mesh, and are rough. In four repeats on a finer k-mesh in this host, a slope under biaxial strain or uniaxial stress moved by 12 to 43% of its record's largest."], "host_crystal": {"space_group": "Pnma", "a_b_c_Å": {"PBEsol": [5.099, 3.359, 5.511], "r²SCAN": [5.111, 3.345, 5.568], "RPBE": [5.213, 3.378, 5.667]}, "volume_per_atom_Å3": {"PBEsol": 11.8, "r²SCAN": 11.9, "RPBE": 12.48}, "bulk_modulus_GPa": {"PBEsol": 182, "r²SCAN": 179, "RPBE": 156}, "elastic_constants_in_PBEsol_GPa": {"C11": 294, "C12": 178, "C13": 100, "C22": 244, "C23": 165, "C33": 246, "C44": 119, "C55": 142, "C66": 141}}, "structure_in_PBEsol": {"point_group_within_0.04_Å": "m", "in_words": "One Sc has 6 Si at 2.49 to 2.63 Å and 3 Ni at 2.58 to 2.60 Å, and lies 0.29 Å from a site of Ni, which in the perfect crystal has 6 neighbours at a mean 2.33 Å.", "nearest_atoms_Å": ["Sc 0.00 0.00 0.00", "Si -2.01 0.00 -1.47", "Si 1.63 1.89 -0.36", "Si 1.63 -1.89 -0.36", "Ni 2.41 0.00 0.90", "Si -1.12 -1.66 1.61", "Si -1.12 1.66 1.61", "Si 0.71 0.00 2.53", "Ni -0.21 1.77 -1.90", "Ni -0.21 -1.77 -1.90"]}, "Bader_charges_and_volumes_in_PBEsol": "Sc +1.26 e and 9.7 Å³; the perfect host's Ni -0.57 e and 12.2 Å³; the perfect host's Si +0.57 e and 11.4 Å³", "elastic_dipole_eV": {"PBEsol": [13.9, 14.9, 15.3, 0.0, 0.5, 0.0], "r²SCAN": [14.6, 15.4, 16.8, 0.0, 0.4, 0.0], "RPBE": [12.9, 13.5, 15.1, 0.0, 0.4, 0.0]}, "relaxation_volume_Å3": {"PBEsol": 13.0, "r²SCAN": 14.1, "RPBE": 14.4}, "slopes_of_the_formation_energy": {"meV_per_%_of_biaxial_strain": {"(0 0 1)": {"PBEsol": -122, "r²SCAN": -134, "RPBE": -114}}, "meV_per_%_of_strain_under_uniaxial_stress": {"[1 0 0]": {"PBEsol": -39, "r²SCAN": -43, "RPBE": -35}}}, "agreement_of_the_methods": "Each of the defect's volumes and slopes has 3 methods. Of the 3 that aren't close to zero, they agree on every sign, and their range is a median 15% of the largest size. A repeat with PBEsol in VASP gave no value of the relaxation volume of the defect. Its run didn't finish.", "series_in_PBEsol": {"hydrostatic_pressure": {"volume_change_%": [-1.5, 0.0, 1.5], "pressure_GPa": [2.82, 0.0, -2.63], "defect": {"change_in_formation_energy_meV": [224, 0, -220], "mean_distance_from_Sc_to_its_6_nearest_Si_Å": [2.537, 2.55, 2.563]}}, "biaxial_strain_on_(0 0 1)": {"strain_%": [-2.0, -1.0, 0.0, 1.0, 2.0], "stress_GPa": [-6.68, -3.2, 0.0, 2.91, 5.59], "volume_change_per_unit_strain": 0.92, "defect": {"change_in_formation_energy_meV": [204, 112, 0, -131, -271], "mean_distance_from_Sc_to_its_6_nearest_Si_Å": [2.528, 2.538, 2.55, 2.563, 2.576]}}, "uniaxial_stress_along_[1 0 0]": {"strain_%": [-1.0, 0.0, 1.0], "stress_GPa": [-1.74, 0.0, 1.46], "volume_change_per_unit_strain": 0.32, "defect": {"change_in_formation_energy_meV": [40, 0, -41], "mean_distance_from_Sc_to_its_6_nearest_Si_Å": [2.549, 2.55, 2.552]}}}, "run_times": ["PBEsol relaxation, in our DFT code (96 atoms): 65 s on 32 vCPUs (Intel Xeon).", "PBEsol relaxation and search for lower states of the perfect supercell, in our DFT code (96 atoms): 40 s on 32 vCPUs (AMD EPYC).", "PBEsol relaxation and search for lower states, in our DFT code (96 atoms): 672 s on 32 vCPUs (Intel Xeon).", "PBEsol relaxations and searches for lower states under strain of the perfect supercell, in our DFT code, 3 runs (96 atoms): 86 to 167 s each on 32 vCPUs (AMD EPYC).", "PBEsol relaxations and searches for lower states under strain, in our DFT code, 3 runs (96 atoms): 236 to 619 s each on 32 vCPUs (AMD EPYC).", "r²SCAN relaxation and search for lower states of the perfect supercell, in our DFT code (96 atoms): 93 s on 32 vCPUs (AMD EPYC).", "r²SCAN relaxation and search for lower states, in our DFT code (96 atoms): 255 s on 32 vCPUs (AMD EPYC).", "RPBE relaxation and search for lower states of the perfect supercell, in our DFT code (96 atoms): 44 s on 32 vCPUs (AMD EPYC).", "RPBE relaxation and search for lower states, in our DFT code (96 atoms): 346 s on 32 vCPUs (Intel Xeon)."]}